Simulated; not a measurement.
{"formula": "CoNiZn2", "space_group": "P4/mmm", "property": "electric field gradients and quadrupole couplings", "method": {"name": "r²SCAN", "program": "our DFT code", "known_error": "In our tests on 74 crystals, none a known magnet or with a U, 83 quadrupole couplings lay typically 10% from the measured ones, but small ones can be far off, and in four salts with nearly degenerate d orbitals Fe's Mössbauer splittings were mostly 1.6 to 3 times too large."}, "notes": ["The gradients are for atoms at rest. Vzz is the tensor's principal value of largest size. A coupling is the size of eQVzz/h, for the isotope's tabulated quadrupole moment Q (Stone, IAEA, INDC(NDS)-0833, 2021).", "The gradient at Ni is less sure than the known error says. In our repeats of gradients over 0.3 × 10²¹ V/m² that passed our other checks, our DFT code's and VASP's sizes differed by over a quarter at 17 of 48 sites of Ni and 12 of 44 of Ir, against 4% of all others.", "The gradients are those of the magnetic state, whose order, uneven filling of the orbitals or slight distortion can give a site a gradient or an asymmetry that the structure's symmetry forbids. Where it makes a site's atoms differ, the largest is given. An NQR line leaves out the hyperfine field of that order, which would split it.", "The remaining notes are on the crystal's structure and ground state.", "r²SCAN puts the magnetic metals Cr, Fe and Co too low in energy beside many of their compounds, so one that has been made can seem unstable, most of all where that element is among its competing phases.", "r²SCAN can give a metal moments that are too large, or that the real one lacks, and can choose the wrong order."], "caution": "Some of these results are doubtful; see the notes after them.", "values": {"sites": {"Co": {"Vzz_1e21_V_per_m2": -0.1, "asymmetry": 0.0, "Vzz_axis": "along c", "isotope": "59Co", "quadrupole_coupling_size_MHz": 1.06, "highest_NQR_line_MHz": 0.227}, "Ni": {"Vzz_1e21_V_per_m2": 2.06, "asymmetry": 0.0, "isotope": "61Ni", "quadrupole_coupling_size_MHz": 8.05, "highest_NQR_line_MHz": 4.03}, "Zn": {"Vzz_1e21_V_per_m2": -1.62, "asymmetry": 0.0, "isotope": "67Zn", "quadrupole_coupling_size_MHz": 4.78, "highest_NQR_line_MHz": 1.43}}}, "structure": {"cell": {"a": 2.686, "c": 6.583}, "sites": [["Co", "1a", 0, 0, 0], ["Ni", "1b", 0, 0, 0.5], ["Zn", "2h", 0.5, 0.5, 0.2581]], "relaxed_in": "r²SCAN", "starting_structure": "a calculated one from the Alexandria database"}, "ground_state": {"method": "r²SCAN", "program": "our DFT code", "energy_above_hull_meV_per_atom": 45, "magnetic_order": "ferromagnetic"}, "notes_on_the_results": {"notes": ["At Co, a coarser mesh of k-points changes the gradient by 6%.", "By Löwdin's projections, Co's d orbitals hold 7.94 electrons, and dxy + dx²−y² − (dxz + dyz)/2 − dz² is −0.11, with z along the axis of Vzz. These counts move charge from anions to cations, so they compare only between sites with like neighbours, and to about 0.03 electron. A positive imbalance makes Vzz more positive, but uneven p orbitals, which aren't counted, often outweigh it.", "At Ni and Zn, a coarser mesh of k-points may change the gradient by up to a quarter, or by 0.04 × 10²¹ V/m² where it is small.", "The remaining notes are on the crystal's structure and ground state.", "The crystal's relaxation moved far from the starting structure."]}, "run_times": {"this_property": ["Our DFT code, r²SCAN single point with electric field gradients, 2 runs (4 atoms, spin-polarised): 1.9 min (8,100 k-points) and 13 min (20,184 k-points) on 16 vCPUs.", "Our DFT code, r²SCAN single point (4 atoms, 4,704 k-points, spin-polarised): 1.9 min on 16 vCPUs (Intel Xeon).", "Together these used 4.5 vCPU-hours."]}}